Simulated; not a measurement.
{"formula": "SrSb2F12", "space_group": "P-1", "property": "point defect", "of": {"defect": "Si on Sb's site"}, "method": {"name": "HSE06 supercell at one k-point, with the atoms held where r²SCAN+rVV10 left them after a search in PBEsol, and corrected for its size", "program": "VASP 6.6.1, with our DFT code for the band gap and the permittivities, and pydefect 0.10.1 for the correction", "known_error": "Only two deep acceptors' levels were checked, which were 0.06 and 0.13 eV deeper than measured; it binds localised holes less deeply than our study in r²SCAN, by up to 2 eV in the widest gaps."}, "notes": ["Charges from +1 to −1 were calculated, in a supercell of 60 atoms whose images lie 9.6 Å apart. There, at one mean-value k-point, away from Γ, VASP relaxed ten defect structures with PBEsol, and then, with r²SCAN+rVV10, the best at each charge that the defect held. A relaxation stops, often at its first step in the second functional, once it is predicted to gain under 4 meV more in the first or 8 meV in the second, and that gain is counted. One that runs out of steps may have up to 50 meV left. The size correction (after Kumagai and Oba) uses a static permittivity of 5.1 to 7.5 by axis.", "Only the nearest neighbours are listed, so longer bonds may be left out.", "The remaining notes are on the crystal's structure and ground state.", "The gap of a halide in r²SCAN+rVV10 is typically 25 to 35% too narrow, by our tests."], "caution": "Some of these results are doubtful; see the notes after them.", "values": {"host_band_gap_eV": 7.24, "stable_charges": [0, -1], "further_charges_may_be_stable": true, "transition_levels": [{"charges": "0/-1", "above_valence_band_eV": 2.46, "below_conduction_band_eV": 4.78}]}, "structure": {"cell": {"a": 4.785, "b": 4.815, "c": 8.762, "alpha": 100.92, "beta": 91.37, "gamma": 97.77}, "sites": [["Sr", "1a", 0, 0, 0], ["Sb", "2i", 0.4113, 0.3062, 0.7246], ["F", "2i", 0.1704, 0.9541, 0.717], ["F", "2i", 0.1295, 0.4531, 0.8615], ["F", "2i", 0.2404, 0.4049, 0.555], ["F", "2i", 0.3559, 0.3358, 0.2115], ["F", "2i", 0.3041, 0.8594, 0.3832], ["F", "2i", 0.4425, 0.7946, 0.0872]], "relaxed_in": "r²SCAN+rVV10", "starting_structure": "a guess, made by putting other elements into another crystal's structure, and relaxing or resizing it with learned potentials"}, "ground_state": {"method": "r²SCAN+rVV10", "program": "our DFT code", "energy_above_hull_meV_per_atom": 0, "magnetic_order": "none"}, "notes_on_the_results": {"notes": ["VASP then ran HSE06 on two of the defect's structures and on the perfect cell, with the atoms held. Those are the states that were stable in r²SCAN or might become so, and the hybrid hasn't tested any other charge. The valence-band top is the perfect cell's highest level, moved by r²SCAN's step from its k-point to the true top, and the gap of 7.2 eV is HSE06's by our DFT code. These values leave out spin–orbit coupling, which hardly changes the ground state's gap.", "As the Fermi level rises through the gap, the defect's charge goes from 0 to −1. (0/−1) lies 2.46 eV above the valence-band top and 4.78 eV below the conduction-band bottom. No positive state was found to be stable in the gap (but no starting structure put a second hole into the first one's distortion).", "Counting from the valence-band top, the study from r²SCAN+rVV10's energies, in the same gap, has (0/−1) at 4.11 eV. That study's energy at a charge of 0 isn't plain r²SCAN's, whose self-interaction tends to spread a carrier. The trapped hole's energy is taken from its orbital, as calculated in the same structure without that carrier.", "At a charge of −1, it has 6 F at 1.62 to 1.80 Å, where Sb had 6 F at 1.85 to 1.95 Å, and lies 0.3 Å off the site. At a charge of 0, with one unpaired electron and 97% of the atoms' spin on two F, it has 6 F at 1.67 to 1.73 Å, where Sb had 6 F at 1.85 to 1.95 Å, and lies 0.4 Å off the site.", "At a charge of 0, HSE06 leaves a force of 1.0 eV/Å, net of any in the perfect cell, on an atom, so that state might gain up to some tenths of an eV by relaxing. With self-interaction taken out, the study in r²SCAN traps a hole 4.11 eV from the valence-band top, at a charge of 0. Methods can differ by half an eV or more on such a carrier, even on one structure.", "HSE06 often makes so wide a gap too narrow, by a few tenths of an eV or, in the widest, by over 2 eV, so levels may lie further from one edge or both than is given, and one just inside the true gap may be missed.", "The remaining notes are on the crystal's structure and ground state.", "The crystal's relaxation moved far from the starting structure."]}, "run_times": {"this_property": ["Our DFT code, r²SCAN single point (15 atoms, 48 k-points): 12 s on 4 vCPUs (AMD EPYC).", "Our DFT code, r²SCAN single point (15 atoms, 216 k-points): 10 s on 16 vCPUs (AMD EPYC).", "Our DFT code, r²SCAN single point with band energies (15 atoms, 48 k-points, bands at 175 k-points): 14 s on 16 vCPUs (AMD EPYC).", "Our DFT code, r²SCAN single point with band energies (15 atoms, 48 k-points, bands at 15 k-points): 13 s on 4 vCPUs (AMD EPYC).", "Our DFT code, HSE06 single point with band energies (15 atoms, 32 k-points, bands at 3 k-points): 63 s on 16 vCPUs (AMD EPYC).", "Our DFT code, r²SCAN single point with band energies (15 atoms, 96 k-points, bands at 4 k-points): 14 s on 4 vCPUs (AMD EPYC).", "Our DFT code, r²SCAN DFPT Γ-point phonons, permittivity and Born charges with their ground state (15 atoms, 48 k-points, further k-points of its own for the field's response): 33 s on 16 vCPUs (Intel Xeon).", "pydefect, finite-size charge corrections, 19 runs: 2 to 4 s each on 4 vCPUs (AMD EPYC), summing to 42 s.", "Its runs, timed or not, include those on the perfect crystal, and the semilocal search for the defect's structures."]}}